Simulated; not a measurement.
{"title": "N (adatom) + As (top layer) → N (top layer) + As (adatom), on InAs(110), with its path", "sort": "an adatom's exchange into the top layer", "process": "epitaxy on InAs from the vapour, or its doping, pretreatment or contamination", "equation": "N (adatom) + As (top layer) → N (top layer) + As (adatom)", "surface": "InAs(110): unreconstructed, and the face of cleavage rather than the usual one of growth. It is clean. Before the step it holds one adatom, in the lowest place that was found outside the top layer. The displaced atom ends wherever the lowest path that was found leaves it, which needn't be its own lowest place.", "series": [{"series": "an adatom's exchange into the top layer, as the dopant changes (its sublattice: anion sites; crystal: InAs; face: (110); cover: none)", "what_changes": "the dopant", "here": "N"}, {"series": "an adatom's exchange into the top layer, as the crystal changes (dopant: N; its sublattice: anion sites; face: (110); cover: none)", "what_changes": "the crystal", "here": "InAs"}], "method": {"slab": "The slab has 5 atomic layers, and was built at the bulk's r²SCAN+rVV10 lattice constants. Its lowest layer is held, as is the underside's ending of H. The top's reconstruction and cover were chosen, and weren't tested against others. For this record DFT relaxed all but the 24 held atoms of the slab's 73 (In₃₀As₃₀NH₁₂), in a periodic cell of 12.90 by 12.17 Å at 90° (1.57 nm²) that is 25 Å high.", "dft": "Plane-wave PAW DFT in our DFT code, with a cutoff of 510 eV (around which the plane waves fade out), a 2×2 mesh of k-points shifted from Γ by 0.5 and 0.5 of a step, Gaussian smearing of 0.02 eV and a dipole correction. Structures were converged on r²SCAN+rVV10's own forces, to 0.03 eV/Å unless a doubt says otherwise, by our optimiser, in which a learned potential only chooses the next point. Each energy is then a single point with a search for lower electronic states, magnetic ones included. The values in HSE06-D3(BJ), rev-vdW-DF2 and RPBE are such single points on r²SCAN+rVV10's structures, and not those methods' own minima or saddles. RPBE has no dispersion term, so can put a state that dispersion binds, as it does a large adsorbed molecule, far too high.", "search": "Paths were searched with the potential PET-MAD (PET-MAD-S 1.6, learned from r²SCAN without spin), with D3(BJ) added. It relaxed 32 chains of images to 2 given ends, and found 18 paths, repeats included. DFT's path ran on past the finished exchange, to an end that was little or no lower, and that tail is left out. 3 of the lowest paths were then tried in DFT. The record gives one that runs downhill from the gas if there is one, and otherwise the lowest, preferring those without side reactions. Each saddle has a negative curvature in DFT, and was followed down on both sides. A lower path, or another reaction altogether, may exist.", "zero_point_terms": "They are harmonic, from the vibrations of 5 atoms at and around the reacting bonds, with all the others held. Each is for r²SCAN+rVV10's own states, and needn't suit a method whose value is between others. ", "warnings": "The optimiser's points go through the program's interface for dynamics, which can warn of a trajectory's energy whenever the search jumps to an unrelated structure. A real change of electronic state at a given structure shows against its single point, and is then listed as a doubt."}, "known_errors": ["This sort of step hasn't been checked against measurements. Where 17 of our saddles' energies from the gas were set against experiments, mostly for small molecules on silicon and metals, r²SCAN+rVV10 was off by 0.38 eV on average (70% of their mean size), and too low in 16. On the same structures the error was 0.30 eV (55%) in rev-vdW-DF2, 0.28 eV (51%) in RPBE.", "In 94 random steps of this kind, a second search with two to four times the tries found a path more than 0.1 eV lower, or one with no barrier, in 6, where barriers averaged 1.0 eV. Six slower ones hadn't ended, and neither search can find a mechanism that wasn't among its routes.", "On our structures, mostly of non-metals, VASP's single points repeated 133 of r²SCAN+rVV10's barriers to 0.008 eV on average (1% of their mean size), and 159 reaction energies to 0.012 eV (1%). A finer k-mesh moved such values by under 0.01 eV on average (under 1%), and by 0.17 eV at most.", "Energies are electronic ones, extrapolated to no smearing, with no zero-point, thermal or entropy terms and no spin–orbit coupling. They hold for this slab and coverage, and the slab's size wasn't varied for this case."], "reacting_bonds": {"site_and_mechanism": "the N adatom takes a top As atom's place, and pushes it out onto the surface"}, "outcome": "4 saddles were found on the path.", "values": [{"quantity": "barrier", "definition": "The energy of saddle 4 less that of intermediate 2. It's the path's largest rise from a minimum to a later saddle.", "eV": {"r²SCAN+rVV10": 1.06, "HSE06-D3(BJ)": 1.14, "rev-vdW-DF2": 0.84, "RPBE": 0.9}, "agreement": "The slab's 3 methods with dispersion span 0.30 eV, or 28% of r²SCAN+rVV10's value.", "zero_point_term_to_add_eV": {"r²SCAN+rVV10": -0.02}}, {"quantity": "reverse barrier", "definition": "The energy of saddle 2 less that of intermediate 2. It's the largest such rise on the way back from the path's end.", "eV": {"r²SCAN+rVV10": 1.15, "HSE06-D3(BJ)": 1.18, "rev-vdW-DF2": 0.99, "RPBE": 1.06}, "agreement": "The slab's 3 methods with dispersion span 0.19 eV, or 17% of r²SCAN+rVV10's value.", "zero_point_term_to_add_eV": {"r²SCAN+rVV10": -0.02}}, {"quantity": "reaction energy", "definition": "The energy of the path's end less that of the surface before the step. It's negative where the step releases energy. The product is the minimum in which this path ends, and may not be the lowest.", "eV": {"r²SCAN+rVV10": 0.49, "HSE06-D3(BJ)": 0.66, "rev-vdW-DF2": 0.24, "RPBE": 0.34}, "agreement": "The slab's 3 methods with dispersion agree on the sign, and span 0.42 eV, or 86% of r²SCAN+rVV10's value. RPBE, without dispersion, has the same sign as r²SCAN+rVV10.", "zero_point_term_to_add_eV": {"r²SCAN+rVV10": -0.01}}, {"quantity": "reaction energy to the lowest product found", "definition": "The same equation's energy, to the lowest product found, which DFT relaxed from a like state that this or another case had reached on the same face. This case's series take this value. In it As4 is bonded to As5 and In9; N73 is bonded to In8, In7 and In16.", "eV": {"r²SCAN+rVV10": -0.17, "HSE06-D3(BJ)": -0.09, "rev-vdW-DF2": -0.14, "RPBE": -0.11}, "agreement": "The slab's 3 methods with dispersion agree on the sign, and span 0.08 eV, or 47% of r²SCAN+rVV10's value. RPBE, without dispersion, has the same sign as r²SCAN+rVV10."}], "rate_constants": {"about": "log₁₀ of rates in s⁻¹ over one saddle at one site, by harmonic transition-state theory. Each takes its method's energies, and r²SCAN+rVV10's quantum vibrations of the atoms that the zero-point terms cover, with those under 50 cm⁻¹ raised to that. The spread is that of the methods with dispersion. It isn't the whole error, since tunnelling, other paths, anharmonic motion and the other atoms' entropy are left out. None is given where a barrier is too low for the theory, or from a molecule that the method binds by under 3kT. They haven't been checked against measurements, and aren't rates of growth or etching.", "tables": [{"of": "From intermediate 2 over saddle 4. ", "rates": [{"celsius": 400, "log10_per_second": {"r²SCAN+rVV10": 4.6, "HSE06-D3(BJ)": 4.1, "rev-vdW-DF2": 6.3, "RPBE": 5.8}, "spread_in_decades": 2.2}, {"celsius": 550, "log10_per_second": {"r²SCAN+rVV10": 6.1, "HSE06-D3(BJ)": 5.6, "rev-vdW-DF2": 7.4, "RPBE": 7.0}, "spread_in_decades": 1.8}, {"celsius": 700, "log10_per_second": {"r²SCAN+rVV10": 7.1, "HSE06-D3(BJ)": 6.7, "rev-vdW-DF2": 8.2, "RPBE": 7.9}, "spread_in_decades": 1.5}]}, {"of": "Backwards from intermediate 2 over saddle 2.", "rates": [{"celsius": 400, "log10_per_second": {"r²SCAN+rVV10": 4.4, "HSE06-D3(BJ)": 4.1, "rev-vdW-DF2": 5.6, "RPBE": 5.0}, "spread_in_decades": 1.5}, {"celsius": 550, "log10_per_second": {"r²SCAN+rVV10": 5.9, "HSE06-D3(BJ)": 5.7, "rev-vdW-DF2": 6.9, "RPBE": 6.4}, "spread_in_decades": 1.2}, {"celsius": 700, "log10_per_second": {"r²SCAN+rVV10": 7.0, "HSE06-D3(BJ)": 6.8, "rev-vdW-DF2": 7.8, "RPBE": 7.4}, "spread_in_decades": 1.0}]}]}, "states": {"about": "All of these are r²SCAN+rVV10's, unless a key names another method. An atom's number is its place in the cell, and a bonded neighbour is any atom within about 1.3 times the sum of the covalent radii, which at a saddle can be a mere contact. Energies count from the surface before the step, with any arriving gas far away. An imaginary wavenumber is from DFT's curvature along a direction that the optimiser's model gave, so its size is a lower limit. Atoms' moments are Hirshfeld's. A slab's gap and edges are those of the whole thin slab at its k-points, surface states and underside included, so they aren't the material's own. Those points omit Γ, so they can overstate even the slab's gap, and serve only to compare states. The dipole is the whole cell's, and is positive where its positive end is on top.", "in_order": [{"state": "the surface before the step", "is": "a minimum", "energy_eV": 0.0, "bonded_neighbours_Å": {"N73": "As4 1.78, In7 2.07", "As4": "N73 1.78, In8 2.63, In16 2.74, In7 3.24"}, "bader_charges_e": {"N73": -1.12, "As4": 0.22}, "moments_muB": {"cell": 1.0, "N73": 0.59, "As4": 0.12}, "gap_eV": {"r²SCAN+rVV10": 1.15, "HSE06-D3(BJ)": 1.66}, "band_edges_from_the_vacuum_eV": {"r²SCAN+rVV10": {"highest_filled": -5.24, "lowest_empty": -4.09}, "HSE06-D3(BJ)": {"highest_filled": -5.46, "lowest_empty": -3.8}}, "dipole_e_Å": 0.03}, {"state": "the path's start", "is": "a minimum", "energy_eV": 0.0}, {"state": "saddle 1", "is": "a saddle", "energy_eV": 0.22, "imaginary_wavenumber_per_cm": 56, "bonded_neighbours_Å": {"N73": "As4 1.85, In7 2.11, In8 2.46", "As4": "N73 1.85, In8 2.62, In16 2.65, In7 3.24"}, "bader_charges_e": {"N73": -1.21, "As4": 0.09}, "moments_muB": {"cell": 1.0, "N73": 0.48, "As4": 0.26}, "gap_eV": {"r²SCAN+rVV10": 0.95, "HSE06-D3(BJ)": 1.46}, "dipole_e_Å": 0.09, "other_bonds_since_the_reactants": "In8–N73 formed"}, {"state": "intermediate 1", "is": "a minimum", "energy_eV": 0.2, "other_bonds_since_the_reactants": "In8–N73 formed"}, {"state": "saddle 2", "is": "a saddle", "energy_eV": 0.72, "imaginary_wavenumber_per_cm": 118, "bonded_neighbours_Å": {"N73": "As4 1.99, In7 2.17, In8 2.17, In16 2.30", "As4": "N73 1.99, In16 2.80, In8 3.22"}, "bader_charges_e": {"N73": -1.42, "As4": -0.06}, "moments_muB": {"cell": 1.0, "As4": 0.74}, "gap_eV": {"r²SCAN+rVV10": 0.37, "HSE06-D3(BJ)": 0.71}, "dipole_e_Å": 0.09, "other_bonds_since_the_reactants": "In8–N73 and In16–N73 formed, and As4–In8 parted"}, {"state": "intermediate 2", "is": "a minimum", "energy_eV": -0.43, "bonded_neighbours_Å": {"N73": "As4 1.82, In16 2.10, In7 2.16", "As4": "N73 1.82, In8 2.64, In7 2.77"}, "bader_charges_e": {"N73": -1.4, "As4": 0.21}, "moments_muB": {"cell": 1.0, "As4": 0.47, "N73": 0.28}, "gap_eV": {"r²SCAN+rVV10": 0.96, "HSE06-D3(BJ)": 1.47}, "dipole_e_Å": 0.13, "other_bonds_since_the_reactants": "In16–N73 formed, and As4–In16 parted"}, {"state": "saddle 3", "is": "a saddle", "energy_eV": -0.29, "imaginary_wavenumber_per_cm": 31, "bonded_neighbours_Å": {"N73": "As4 1.90, In16 2.13, In7 2.36, In8 2.39", "As4": "N73 1.90, In8 2.63, In7 2.64"}, "bader_charges_e": {"N73": -1.42, "As4": 0.1}, "moments_muB": {"cell": 1.0, "As4": 0.52, "N73": 0.28}, "gap_eV": {"r²SCAN+rVV10": 1.07, "HSE06-D3(BJ)": 1.55}, "dipole_e_Å": 0.13, "other_bonds_since_the_reactants": "In8–N73 and In16–N73 formed, and As4–In16 parted"}, {"state": "intermediate 3", "is": "a minimum", "energy_eV": -0.43, "other_bonds_since_the_reactants": "In8–N73 and In16–N73 formed, and As4–In16 and In7–N73 parted"}, {"state": "saddle 4", "is": "a saddle", "energy_eV": 0.63, "imaginary_wavenumber_per_cm": 59, "bonded_neighbours_Å": {"N73": "As4 1.96, In7 2.20, In8 2.20, In16 2.24", "As4": "N73 1.96, In16 3.18, In7 3.27"}, "bader_charges_e": {"N73": -1.43, "As4": 0.0}, "moments_muB": {"cell": 1.0, "As4": 0.83}, "gap_eV": {"r²SCAN+rVV10": 0.43, "HSE06-D3(BJ)": 0.69}, "dipole_e_Å": 0.04, "other_bonds_since_the_reactants": "In8–N73 and In16–N73 formed, and As4–In8 parted"}, {"state": "the path's end", "is": "a minimum", "energy_eV": 0.49, "bonded_neighbours_Å": {"N73": "As4 1.96, In8 2.23, In7 2.27, In16 2.27", "As4": "N73 1.96, In2 3.00, In16 3.29"}, "bader_charges_e": {"N73": -1.41, "As4": 0.12}, "moments_muB": {"cell": 1.0, "As4": 0.78}, "gap_eV": {"r²SCAN+rVV10": 0.91, "HSE06-D3(BJ)": 1.25}, "dipole_e_Å": 0.1, "other_bonds_since_the_reactants": "In2–As4, In8–N73 and In16–N73 formed, and As4–In8 parted"}]}, "structures": {"about": "Positions in Å of the reacting groups and the atoms that hold them, with the vacuum along +z. The slab is periodic in its plane, so two bonded atoms may be printed a cell apart. The minima and saddles are r²SCAN+rVV10's.", "the path's start": "In2 4.31 -0.53 15.55; As4 2.45 4.34 16.49; In7 -0.31 5.86 15.72; In8 4.59 5.58 15.59; In16 2.14 3.07 14.07; N73 1.43 5.76 16.83", "saddle 1": "In2 4.31 -0.53 15.55; As4 2.59 3.85 16.27; In7 0.11 5.86 15.70; In8 4.39 5.65 15.66; In16 2.07 2.85 13.87; N73 2.07 5.61 16.46", "saddle 2": "In2 4.32 -0.50 15.58; As4 2.36 3.11 16.78; In7 0.14 5.43 15.42; In8 4.13 5.46 15.47; In16 2.09 2.84 14.00; N73 2.14 4.60 15.48", "saddle 3": "In2 4.30 -0.56 15.57; As4 2.15 5.10 17.13; In7 0.04 5.60 15.62; In8 4.26 5.62 15.64; In16 2.15 2.99 13.87; N73 2.14 4.58 15.30", "saddle 4": "In2 4.15 -0.20 15.73; As4 2.13 2.93 16.83; In7 0.22 5.21 15.47; In8 4.19 5.27 15.38; In16 2.20 2.91 13.65; N73 2.22 4.29 15.42", "the path's end": "In2 3.92 0.29 15.90; As4 2.40 2.69 16.86; In7 0.31 5.16 15.46; In8 4.25 5.23 15.41; In16 2.23 2.89 13.58; N73 2.32 4.10 15.51"}, "run_times": ["relaxations with the learned potential PET-MAD and D3(BJ), 6 runs (73 atoms): 51 to 153 s each on 8 vCPUs (AMD EPYC).", "r²SCAN+rVV10 relaxation in our DFT code, with the learned potential PET-MAD choosing the steps, 6 runs (73 atoms): 246 to 1,465 s each on 16 vCPUs (AMD EPYC, Intel Xeon).", "r²SCAN+rVV10 single point in our DFT code, with a search for lower electronic states, 30 runs (73 atoms): 186 to 538 s each on 16 vCPUs (AMD EPYC, Intel Xeon, Intel Xeon 6975P-C).", "search for the step's paths with the learned potential PET-MAD and D3(BJ), 2 runs (73 atoms): 3,357 to 5,216 s each on 16 vCPUs (AMD EPYC, Intel Xeon).", "r²SCAN+rVV10 search for saddles and their ends in our DFT code, with the learned potential PET-MAD choosing the steps, 2 runs (73 atoms): 15,352 to 25,785 s each on 16 vCPUs (AMD EPYC).", "rev-vdW-DF2 single point in our DFT code, with a search for lower electronic states, 2 runs (73 atoms): 115 to 157 s each on 16 vCPUs (AMD EPYC).", "RPBE single point in our DFT code, with a search for lower electronic states, 2 runs (73 atoms): 164 to 179 s each on 16 vCPUs (AMD EPYC, Intel Xeon).", "HSE06-D3(BJ) single point in our DFT code, with a search for lower electronic states (73 atoms): 26 s on one H100.", "HSE06-D3(BJ) single point in our DFT code, with a search for lower electronic states (73 atoms): 1,292 s on 32 vCPUs (Intel Xeon).", "rev-vdW-DF2 single points on 6 structures in our DFT code, with a search for lower electronic states (73 atoms): 2,131 s on 16 vCPUs (Intel Xeon).", "RPBE single points on 6 structures in our DFT code, with a search for lower electronic states (73 atoms): 1,301 s on 16 vCPUs (Intel Xeon).", "HSE06-D3(BJ) single points on 6 structures in our DFT code, with a search for lower electronic states (73 atoms): 4,123 s on 32 vCPUs (Intel Xeon).", "r²SCAN+rVV10 force constants by finite differences in our DFT code, 17 runs (73 atoms): 1,189 to 5,324 s each on 16 vCPUs (AMD EPYC, AMD EPYC 9755, Intel Xeon, Intel Xeon 6975P-C).", "rev-vdW-DF2 single points on 9 structures in our DFT code, with a search for lower electronic states (73 atoms): 1,211 s on 16 vCPUs (AMD EPYC).", "RPBE single points on 9 structures in our DFT code, with a search for lower electronic states (73 atoms): 1,105 s on 16 vCPUs (AMD EPYC).", "HSE06-D3(BJ) single points on 9 structures in our DFT code, with a search for lower electronic states (73 atoms): 268 s on one H100."]}